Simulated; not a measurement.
{"formula": "FeC6N6H4", "space_group": "P2_1/c", "property": "Bader charges", "method": {"name": "r²SCAN+rVV10, with Bader's analysis of the density", "program": "our DFT code", "known_error": "In our tests on over 100 crystals, our DFT code's and VASP's mean charges of an element differed by 0.01 e in the median, and by about 0.3 e at most, in perchlorates, where our DFT code's match a calculation with all the electrons."}, "notes": ["Sites are numbered by element in the order of the structure's list, and are given only where an element's atoms differ by 0.05 e or more.", "A Bader charge is not an oxidation state: in a salt it's usually smaller, and in an alloy it also counts how the atoms share the space.", "Our own script averages the atoms' charges, and gives any maximum of the density on a bond between two like atoms of a non-metal or metalloid to those atoms.", "The remaining notes are on the crystal's structure and ground state.", "In a crystal of molecules, the gap in r²SCAN+rVV10 was typically 35 to 45% narrower than by G₀W₀ in our tests."], "structure": {"cell": {"a": 6.114, "b": 10.764, "c": 6.944, "beta": 104.78}, "sites": [["Fe", "2a", 0, 0, 0], ["C", "4e", 0.1419, 0.051, 0.8071], ["C", "4e", 0.1708, 0.645, 0.5338], ["C", "4e", 0.2266, 0.0741, 0.2026], ["N", "4e", 0.2291, 0.0809, 0.6848], ["N", "4e", 0.2811, 0.7339, 0.5558], ["N", "4e", 0.3642, 0.1165, 0.3345], ["H", "4e", 0.2908, 0.098, 0.5621], ["H", "4e", 0.4157, 0.7009, 0.094]], "relaxed_in": "r²SCAN+rVV10", "starting_structure": "a measured one from the Crystallography Open Database"}, "values": {"mean_charges_e": {"Fe": 1.06, "C": 0.94, "N": -1.52, "H": 0.61}, "charges_of_unlike_sites_e": {"C1": 0.97, "C2": 0.96, "C3": 0.88}, "mean_basin_volumes_Å3": {"Fe": 7.8, "C": 10.6, "N": 22.8, "H": 1.9}}, "ground_state": {"method": "r²SCAN+rVV10", "program": "our DFT code", "energy_above_hull_meV_per_atom": 376, "magnetic_order": "none"}, "notes_on_the_results": {"notes": ["The basins leave out 2% of the cell, where the density is under 0.001 electrons per bohr³.", "The remaining notes are on the crystal's structure and ground state.", "Its volume ends 5% smaller than in the measured structure from which it began. The calculation leaves out thermal and zero-point expansion."]}, "run_times": {"this_property": ["Our DFT code, r²SCAN+rVV10 single point with Bader charges (34 atoms, 90 k-points): 20 s on 16 vCPUs (AMD EPYC)."]}}